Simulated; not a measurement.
{"formula": "Sr4Cr3O10", "space_group": "I4/mmm", "property": "a calculation that gave no result", "of": {"calculation": "spin-polarised G₀W₀", "settings": {"start": "HSE06"}}, "method": {"name": "spin-polarised G₀W₀, for the crystal as relaxed in r²SCAN+U (U = 1 eV on Cr)", "program": "VASP 6.6.1"}, "notes": ["The remaining notes are on the crystal's structure and ground state.", "r²SCAN+U can choose the wrong magnetic order, or give one to a crystal that really has none."], "structure": {"cell": {"a": 3.858, "c": 27.245}, "sites": [["Sr", "4e", 0, 0, 0.2998], ["Sr", "4e", 0, 0, 0.4324], ["Cr", "2a", 0, 0, 0], ["Cr", "4e", 0, 0, 0.1383], ["O", "4c", 0, 0.5, 0], ["O", "4e", 0, 0, 0.0685], ["O", "4e", 0, 0, 0.2074], ["O", "8g", 0, 0.5, 0.1374]], "relaxed_in": "r²SCAN+U (U = 1 eV on Cr)", "starting_structure": "a calculated one from the Open Quantum Materials Database"}, "ground_state": {"method": "r²SCAN+U", "program": "our DFT code", "energy_above_hull_meV_per_atom": 20, "magnetic_order": "antiferromagnetic"}, "notes_on_the_results": {"notes": ["The electrons did not reach self-consistency.", "The remaining notes are on the crystal's structure and ground state.", "In our tests on oxides of tetravalent or pentavalent Cr, so narrow a gap in r²SCAN with a U was typically a quarter of HSE06's. So it may be several times too narrow, though the only one that we could set against measurement was too wide."]}, "run_times": {"this_calculation": ["VASP, ground state for G₀W₀, with its SCF unconverged (34 atoms, 6 k-points): 2.6 h on 32 vCPUs (AMD EPYC)."]}}